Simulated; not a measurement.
{"fragment": "SiH3SiHSiH3", "formula": "Si3H7", "covered_by": "CO*, 4 in the cell, or 3.6 a nm²", "face": "CoSi₂(111)", "about": "Part of a network of reactions for the thermal atomic layer deposition of CoSi2 on itself. The slab was cut from the crystal at rev-vdW-DF2's lattice (a = 5.349 Å), and is 10.7 Å thick, with its lowest 50% of atoms held and Si outermost. In rev-vdW-DF2 it had the lowest surface energy of 18 endings of 9 low-index faces that aren't polar, each in its smallest cell, at chemical potentials midway between those of the film's equilibria with its two neighbouring solids. In rev-vdW-DF2's tests of this slab with Cl, CO and an adatom, a finer k-mesh than the energies' moved an energy of adsorption by up to 0.02 eV (1.6%), a wider cell (where the site was the same) by 0.01 eV (1.2%), and more held layers by 0.09 eV (7.5%), where the percentages are of those energies' mean size.", "method": "Plane-wave PAW DFT in our DFT code. rev-vdW-DF2 made the structures and vibrations, from starts that learned potentials proposed, and r²SCAN+rVV10, optB88-vdW and RPBE are single points on those structures. optB88-vdW is close kin to rev-vdW-DF2, so their agreement shows little. RPBE has no dispersion, so it binds large fragments too weakly, to the slab and to each other. A star marks what is adsorbed. Energies are electronic, with no zero-point energy unless they say so. PET-MAD ran with D3 dispersion. The slab is Co36Si72, with its lowest 54 atoms held, in a cell of 1.12 nm² by 27.5 Å, with a dipole correction. Its k-mesh is 2×2 shifted for structures and 3×3 shifted for energies, which are extrapolated from a Gaussian smearing of 0.2 eV. Each energy had a search for lower electronic states. rev-vdW-DF2's also tested for a magnet, and the other methods have spin only where it found one. In a bond or a structure the slab's atoms are marked (s) and the layer's (l), and z is from the slab's highest atom under the layer alone. Atoms count as bonded within 1.22 times the sum of their covalent radii plus 0.1 Å, and hollows of different stacking aren't told apart. Wavenumbers are with the slab held still, so by the reduced mass the stretch of a bond to one of its atoms is too low, by up to about half where that atom is much the lighter. The layer is held still too, so the stretch of a heavy atom's bond to one of its light atoms can be several times too low. The layer's copies are spectators, and whatever the equation names is added to them. Every structure has that same count, which stay whole on the slab but are arranged anew, and its energy is taken against the layer alone, as its own search arranged it, which needn't be the lowest way. What is added can squeeze the spectators into the rest of a small cell, which can cost more than on a wide face at this coverage. Only a metal atom that is added, bare or in a complex, may bond to spectators, and not if one of its ligands is their like. Any other bond to one counts as another species, and so as another step. Whether such a layer would form, or last at a process's temperature, isn't tested here.", "the_layer_alone_in_rev-vdW-DF2": {"copies_by_their_bonds": {"C to 1 Co": 4}}, "known_errors": ["Against 9 binding energies of H, O and small molecules on Ru, Rh and Ir, derived from measurements, the mean absolute error was 0.33 eV (29% of the mean size) in rev-vdW-DF2, 0.49 (43%) in r²SCAN+rVV10, 0.33 (29%) in optB88-vdW and 0.29 (25%) in RPBE. In rev-vdW-DF2, all of them were too strong. RPBE's error is mostly that of NH₃ and two alkanes, which it binds too weakly or not at all. In rev-vdW-DF2, 7 differences between them of over 0.2 eV (0.61 on average) were 25% off, and 100% had the right sign. So rev-vdW-DF2 missed our pass mark (0.2 eV and 25%, with differences under 50% off and 85% right in sign). Trends between faces are barely tested. No measured case had a halogen, a precursor or a large ligand, or was on Mo or a compound.", "That check is of clean faces. Among spectators only two values were checked, water's binding among O on Ru and CO's barrier to burning among O on Rh (with 0.44 of a layer, against the measured 0.5), and the mean absolute error was 0.18 eV (20% of the mean size) in rev-vdW-DF2, 0.33 (37%) in r²SCAN+rVV10, 0.18 (21%) in optB88-vdW and 0.27 (30%) in RPBE. These are too few for a pass.", "A lower arrangement may exist. A fragment that is no step's reactant has seldom had such a start.", "Of 161 random states and tops on covered faces, a search twice as long from another seed found one lower by over 0.1 eV for 29 (18%), by 1.12 eV at most, and only a higher one for 25. It found one for 1 of the 2 that had none.", "In 14 random cases with no spin in the narrower cells, VASP's r²SCAN+rVV10 gave the saddles' heights over their two ends within 0.008 eV of this program's on average (1.0% of their mean size), and 0.04 eV at worst."], "search": "The learned potential PET-MAD relaxed 65 starts, and then 32 changes to the lowest. One more had DFT's state on the clean face, held while the spectators settled. Some were set aside, as it broke up (12 starts); it bonded to a spectator (9 starts). Another learned potential relaxed the lowest again. DFT relaxed 6 of the proposed structures.", "reaction": "3 SiH4(g) → SiH3SiHSiH3* + 2.5 H2(g)", "its_energy_eV": {"covered": {"rev-vdW-DF2": -0.82, "r²SCAN+rVV10": -0.92, "optB88-vdW": -0.77, "RPBE": 0.4, "range": "1.32 eV, 181% of their mean size (0.15 eV without RPBE)", "signs": "differ, but only by RPBE's"}, "clean": {"rev-vdW-DF2": -1.52, "r²SCAN+rVV10": -1.9, "optB88-vdW": -1.25, "RPBE": -0.5}}, "rise_from_the_clean_face_eV": {"rev-vdW-DF2": 0.7, "r²SCAN+rVV10": 0.98, "optB88-vdW": 0.48, "RPBE": 0.9, "range": "0.50 eV, 65% of their mean size (0.50 eV without RPBE)", "signs": "agree"}, "in_rev-vdW-DF2": {"bonded": "Si to 1 Co and 1 Si", "bonded_on_the_clean_face": "Si to 1 Co and 1 Si (×2); H to 1 Co and 1 Si", "bonds_to_the_slab_Å": {"Si5–Co(s)": [2.37], "Si5–Si(s)": [2.64]}, "own_bonds_Å": {"Si1–H2": 1.49, "Si1–H3": 1.49, "Si1–H4": 1.49, "Si1–Si5": 2.38, "Si5–H6": 1.51, "Si5–Si7": 2.41, "Si7–H8": 1.49, "Si7–H9": 1.5, "Si7–H10": 1.49}, "bader_charge_e": 0.1, "bader_charges_e": {"Si1": 1.99, "Si5": 0.63, "Si7": 1.94}, "work_function_eV": {"the_layer_alone": 5.38, "with_it": 5.1}, "wavenumbers_cm-1": "50 58 78 107 119 129 148 205 233 359 397 428 458 479 520 659 692 811 834 883 893 902 904 2038 2122 2131 2152 2166 2171 2175", "to_the_nearest_spectators_Å": ["H8–O(l) 2.67", "H10–O(l) 3.15", "H8–O(l) 3.47"], "structure_Å": "Si1 0.00 0.00 3.22; H2 1.39 0.11 2.67; H3 -0.60 1.36 3.32; H4 0.04 -0.64 4.57; Si5 -1.30 -1.43 1.83; H6 -0.86 -2.80 2.27; Si7 -3.37 -1.26 3.06; H8 -4.06 0.04 2.77; H9 -2.93 -1.28 4.49; H10 -4.35 -2.36 2.84; Co(s) -1.13 -1.17 -0.52; Si(s) -3.05 -2.19 0.00; O(l) -3.00 2.48 2.63; O(l) -6.76 -4.37 2.63; O(l) -6.87 2.07 2.64"}, "doubts": ["Some of these results are doubtful; see the notes after them."], "notes_on_the_results": {"doubts": ["In rev-vdW-DF2 1 of 6 starts of SiH3SiHSiH3* didn't stay as they were. The lowest of those became SiH3SiHSiH2* + H*, 0.13 eV above the given state, which may be short-lived.", "SiH3SiHSiH3* on the clean face is 0.40 eV higher in rev-vdW-DF2 in the lowest pose found with no bond past the usual limit.", "In rev-vdW-DF2 1 of 6 starts of SiH3SiHSiH3* on the clean face didn't stay as they were. The lowest of those became SiH3SiHSiH2* + H*, 0.01 eV below the given state, which may be short-lived."]}, "run_times": ["a search for a fragment's layers with the learned potential PET-MAD (144 atoms): 5,457 s on 16 vCPUs (AMD EPYC).", "anneals by molecular dynamics, and relaxations with a learned potential, and not DFT (116 atoms): 148 s on one shared H100.", "relaxations with a learned potential, and not DFT, 2 runs (116 to 126 atoms): 1 s each on one shared H100.", "rev-vdW-DF2 relaxation of a slab in our DFT code, 10 runs (116 to 126 atoms): 78 to 404 s each on 16 vCPUs (AMD EPYC, Intel Xeon).", "rev-vdW-DF2 single point on a slab in our DFT code, with a search for lower electronic states, 4 runs (116 to 126 atoms): 50 to 992 s each on 16 vCPUs (AMD EPYC, Intel Xeon).", "a search for a fragment's poses with the learned potential PET-MAD (118 atoms): 792 s on 16 vCPUs (AMD EPYC).", "a search for a fragment's poses among spectators with the learned potential PET-MAD (126 atoms): 720 s on 16 vCPUs (AMD EPYC).", "a search for spectators' places around a held fragment with the learned potential PET-MAD (126 atoms): 249 s on 16 vCPUs (Intel Xeon).", "r²SCAN+rVV10 single point on a slab in our DFT code, with a search for lower electronic states, 2 runs (116 to 126 atoms): 226 to 316 s each on 16 vCPUs (AMD EPYC).", "optB88-vdW single point on a slab in our DFT code, with a search for lower electronic states, 2 runs (116 to 126 atoms): 78 to 192 s each on 16 vCPUs (AMD EPYC, Intel Xeon).", "RPBE single point on a slab in our DFT code, with a search for lower electronic states, 2 runs (116 to 126 atoms): 49 to 120 s each on 16 vCPUs (AMD EPYC, Intel Xeon).", "rev-vdW-DF2 force constants of an adsorbate by finite differences in our DFT code, 2 runs (126 atoms): 359 to 672 s each on 16 vCPUs (AMD EPYC)."]}